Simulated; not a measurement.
{"formula": "Rb2Ag4S3", "space_group": "C2/m", "property": "point defect", "of": {"defect": "interstitial H"}, "method": {"name": "r²SCAN supercell at one k-point, searched from several starting structures in PBEsol, corrected for its size, and set against HSE06's band edges", "program": "VASP 6.6.1, with our DFT code for the band edges and the permittivity, and pydefect 0.10.1 for the correction", "known_error": "Hydrogen's levels were 0.07 eV from measured ones on average in eight semiconductors; formation energies were 0.5 eV off for Schottky and Frenkel pairs, nearly all in halides, and a like calculation of neutral oxygen vacancies was 0.8 eV off."}, "notes": ["H₂ is taken as no richer than at 1000 K and 1 bar, and all else is at 0 K. Steam and hydrogen's other gaseous compounds are counted only as solids at 0 K, so in a crystal that hydrogen reduces easily the true formation energy is higher.", "Only its likeliest places were calculated, so a lower one may have been missed. Only the nearest neighbours are listed, so longer bonds may be left out.", "The remaining notes are on the crystal's structure and ground state.", "r²SCAN puts Cu's and Ag's filled d levels too high, so such a compound's gap is typically 0.6 to 1.1 eV too narrow, and can close."], "caution": "Some of these results are doubtful; see the notes after them.", "values": {"host_band_gap_eV": 0.94, "stable_charges": [1, -1], "transition_levels": [{"charges": "+1/-1", "above_valence_band_eV": 0.78, "below_conduction_band_eV": 0.15}], "formation_energy_with_fermi_level_at_valence_band_top_eV": {"+1": 0.68, "-1": 2.25}, "formation_energy_with_fermi_level_in_mid_gap_eV": 1.15, "growth_for_these_energies": {"favours_the_defect": "most", "chemical_potentials_from_elements_at_0_K_eV": {"H": -0.71}, "in_equilibrium_with": ["H₂ gas at 1000 K and 1 bar"]}}, "structure": {"cell": {"a": 18.093, "b": 4.3, "c": 11.851, "beta": 108.39}, "sites": [["Rb", "4i", 0.1688, 0, 0.3407], ["Rb", "4i", 0.3113, 0, 0.1581], ["Ag", "4i", 0.0841, 0, 0.5833], ["Ag", "4i", 0.0873, 0, 0.0079], ["Ag", "4i", 0.4813, 0, 0.8688], ["Ag", "4i", 0.4882, 0, 0.6258], ["S", "4i", 0.0324, 0, 0.7742], ["S", "4i", 0.347, 0, 0.8929], ["S", "4i", 0.3614, 0, 0.4596]], "relaxed_in": "r²SCAN", "starting_structure": "a calculated one from the Materials Project"}, "ground_state": {"method": "r²SCAN", "program": "our DFT code", "energy_above_hull_meV_per_atom": 1, "magnetic_order": "none"}, "notes_on_the_results": {"notes": ["Charges from +1 to −1 were calculated, in a supercell of 54 atoms whose images lie 11.1 Å apart. There, at one mean-value k-point, away from Γ, VASP relaxed twelve defect structures with PBEsol, and then, with r²SCAN, the best at each charge that the defect held. A relaxation stops, often at its first step in the second functional, once it is predicted to gain under 4 meV more in the first or 8 meV in the second, and that gain is counted. One that runs out of steps may have up to 50 meV left. The size correction (after Kumagai and Oba) uses a static permittivity of 8 to 22 by axis, from our DFT code's perturbation theory with r²SCAN. That functional gives this crystal a direct gap of only 0.44 eV, so the permittivity is a rough one, from a coarse k-mesh that avoids the points of high symmetry.", "Aligned by the mean electrostatic potential, HSE06's valence-band top lies 0.42 eV below r²SCAN's, and its conduction-band bottom 0.10 eV above r²SCAN's, whose gap is 0.42 eV with the supercell's settings. Unless it is said below, a deep level stays put while those edges move, so its depth changes by that edge's shift.", "The level (+1/−1) takes more than one electron at once (negative U), and there the charge 0 lies 0.13 eV higher by a hydrogen-like estimate.", "At a charge of +1, it has 1 S at 1.38 Å. At a charge of −1, it has 4 Ag at 1.85 to 1.99 Å."]}, "run_times": {"this_property": ["Our DFT code, r²SCAN single point (18 atoms, 24 k-points): 15 s on 4 vCPUs (AMD EPYC).", "Our DFT code, HSE06 single point, 2 runs (18 atoms, 60 k-points): 3.3 to 4.1 min each on 32 vCPUs (AMD EPYC).", "Our DFT code, r²SCAN single point with band energies (18 atoms, 60 k-points, bands at 4 k-points): 25 s on 4 vCPUs (AMD EPYC).", "Our DFT code, r²SCAN DFPT permittivity and Born charges with their ground state (18 atoms, 25 k-points): 4.7 min on 16 vCPUs (AMD EPYC).", "Our DFT code, r²SCAN DFPT Γ-point phonons with their ground state (18 atoms, 25 k-points): 23 min on 16 vCPUs (AMD EPYC).", "pydefect, finite-size charge corrections, 12 runs: 2 to 3 s each on 4 vCPUs (AMD EPYC), summing to 27 s.", "Its runs, timed or not, include those on the perfect crystal, and any on an element, but not those behind its hull of competing phases."]}}